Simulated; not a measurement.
{"formula": "Ni3Pt2Zn4", "space_group": "C2/m", "property": "electric field gradients and quadrupole couplings", "method": {"name": "r²SCAN", "program": "our DFT code", "known_error": "These runs use's own PAW data, which differ from the ground state's."}, "notes": ["The gradients are for atoms at rest. Vzz is the tensor's principal value of largest size. A coupling is the size of eQVzz/h, for the isotope's tabulated quadrupole moment Q (Stone, IAEA, INDC(NDS)-0833, 2021). A site's number counts its element's sites in the structure's order.", "Spin–orbit coupling is left out, which can move the gradients at and beside Pt. In our tests it moved some heavy elements' by next to nothing, and Bi's in Bi₂Se₃ by over half.", "We haven't compared a gradient at Pt with measurement, so the known error doesn't cover it."], "caution": "Some of these results are doubtful; see the notes after them.", "values": {"sites": {"Ni1": {"Vzz_1e21_V_per_m2": 2.54, "asymmetry": 0.03, "isotope": "61Ni", "quadrupole_coupling_size_MHz": 9.93, "highest_NQR_line_MHz": 4.97}, "Ni2": {"Vzz_1e21_V_per_m2": -0.73, "asymmetry": 0.25, "isotope": "61Ni", "quadrupole_coupling_size_MHz": 2.86, "highest_NQR_line_MHz": 1.45}, "Pt": {"Vzz_1e21_V_per_m2": 10.3, "asymmetry": 0.41, "Vzz_axis": "at 54° to its shortest bond (to Ni)"}, "Zn1": {"Vzz_1e21_V_per_m2": 2.64, "asymmetry": 0.43, "isotope": "67Zn", "quadrupole_coupling_size_MHz": 7.79, "highest_NQR_line_MHz": 2.26}, "Zn2": {"Vzz_1e21_V_per_m2": -3.16, "asymmetry": 0.08, "isotope": "67Zn", "quadrupole_coupling_size_MHz": 9.33, "highest_NQR_line_MHz": 2.8}}}, "structure": {"cell": {"a": 8.058, "b": 3.791, "c": 7.801, "beta": 106.24}, "sites": [["Ni", "2a", 0, 0, 0], ["Ni", "4i", 0.338, 0, 0.4459], ["Pt", "4i", 0.3266, 0, 0.775], ["Zn", "4i", 0.0123, 0, 0.3421], ["Zn", "4i", 0.3374, 0, 0.1121]], "relaxed_in": "r²SCAN", "starting_structure": "a calculated one from the Alexandria database"}, "ground_state": {"method": "r²SCAN", "program": "our DFT code", "energy_above_hull_meV_per_atom": 60, "magnetic_order": "none"}, "notes_on_the_results": {"notes": ["By Löwdin's projections in our DFT code, Pt's d orbitals hold 9.30 electrons, and dxy + dx²−y² − (dxz + dyz)/2 − dz² is −0.01, with z along the axis of Vzz. These counts move charge from anions to cations, so they compare only between sites with like neighbours, and to about 0.03 electron. A positive imbalance makes Vzz more positive, but uneven p orbitals, which aren't counted, often outweigh it.", "The gradient at Pt is what is left of large parts that cancel.", "The gradient at Ni1 and Ni2 is less sure than the known error says. In our repeats of gradients over 0.3 × 10²¹ V/m² that passed our other checks, our DFT code's and VASP's sizes differed by over a quarter at 17 of 48 sites of Ni, against 4% of the sites of most other elements.", "At Ni1, Ni2, Zn1 and Zn2, a coarser mesh of k-points may change the gradient by up to a quarter, or by 0.04 × 10²¹ V/m² where it is small."]}, "run_times": {"this_property": ["Our DFT code, r²SCAN single point with electric field gradients (9 atoms, 3,888 k-points): 42 s on 16 vCPUs (Intel Xeon).", "Our DFT code, r²SCAN single point with electric field gradients on a coarser k-mesh as a check (9 atoms, 1,944 k-points): 3.2 min on 4 vCPUs (Intel Xeon).", "Our DFT code, r²SCAN single point (9 atoms, 768 k-points): 22 s on 16 vCPUs (AMD EPYC).", "Together these used 30 vCPU-minutes."]}}